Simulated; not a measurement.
{"formula": "Mg2B24C", "space_group": "P-4n2", "property": "self-trapping of a carrier as a small polaron", "of": {"carrier": "hole"}, "method": {"name": "r²SCAN supercell at one k-point, searched from several distortions in PBEsol, with the carrier's self-interaction avoided by taking its energy from an orbital of the distorted, neutral cell and its forces from a run with a twentieth of it, and corrected for the cell's size", "program": "VASP 6.6.1, with our DFT code for the permittivities, and pydefect 0.10.1 for the correction", "known_error": "In 34 cases in oxides and halides, of which only three were free holes, it agreed with measurement on whether a carrier traps itself."}, "notes": ["The remaining notes are on the crystal's structure and ground state.", "The gap in r²SCAN is typically 20 to 30% too narrow, by our tests."], "values": {"trapping_energy_eV": null}, "structure": {"cell": {"a": 8.947, "c": 5.077}, "sites": [["Mg", "2a", 0, 0, 0], ["Mg", "2c", 0, 0.5, 0.25], ["B", "8i", 0.0778, 0.2407, 0.9153], ["B", "8i", 0.0797, 0.3252, 0.5985], ["B", "8i", 0.0926, 0.7692, 0.0874], ["B", "8i", 0.0985, 0.6938, 0.4164], ["B", "8i", 0.116, 0.1283, 0.6245], ["B", "8i", 0.2354, 0.2514, 0.4149], ["C", "2b", 0, 0, 0.5]], "relaxed_in": "r²SCAN", "starting_structure": "a calculated one from the Materials Project"}, "ground_state": {"method": "r²SCAN", "program": "our DFT code", "energy_above_hull_meV_per_atom": 0, "magnetic_order": "none"}, "notes_on_the_results": {"notes": ["The supercell has 108 atoms, and its images lie 10.2 Å apart. In that cell, at one mean-value k-point, away from Γ, VASP relaxed seven starting distortions with PBEsol, in which none gave a state that counts as trapped, and then the likeliest of them with r²SCAN. In r²SCAN, at that k-point, the undistorted cell's highest filled orbital is 88% on B and 11% on C, counting only what lies within spheres about the atoms. The hole's level is the energy of the highest filled orbital of the distorted, neutral cell.", "Self-trapping energy: not settled, since the hole keeps mostly to one part of the cell, but no two atoms hold a fifth of its orbital, which is the least that counts as localised here.", "No starting structure that finished left the hole localised."]}, "run_times": {"this_property": ["Our DFT code, r²SCAN single point (54 atoms, 24 k-points): 19 s on 4 vCPUs (AMD EPYC).", "Our DFT code, r²SCAN DFPT Γ-point phonons, permittivity and Born charges with their ground state (54 atoms, 54 k-points, further k-points of its own for the field's response): 3.8 min on 16 vCPUs (AMD EPYC).", "pydefect, finite-size charge corrections: 3 s on 4 vCPUs (AMD EPYC)."]}}